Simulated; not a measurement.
{"material": "amorphous Sb₃₇Te₆₃", "nominal_atomic_percent": {"Sb": 37.0, "Te": 63.0}, "how_its_cells_were_made": "A learned potential (a NEP) cooled 6 melts of about 100 atoms (starting temperature 1200 K) at 2.1 K/ps, under 0.3 GPa, and another, PET-MAD, annealed them. VASP, in r²SCAN+rVV10 without spin, then relaxed each glass's atoms and volume at 0 K. The melts were cooled under a load, which was chosen to bring six trial glasses near their measured densities. So fast a quench leaves more disorder than a real glass has, and the composition may really crystallise or unmix.", "remarks": ["Some of these results are doubtful; see the notes after them."], "cell": "Number 1 of 5. One cell's values scatter about the glass's.", "atoms_in_the_cell": {"Sb": 36, "Te": 62}, "structure": {"method": "A learned potential's quench, last relaxed in r²SCAN+rVV10 by our DFT code.", "cubic_cell_side_angstrom": 15.169, "positions_angstrom": {"Sb": [[3.91, 12.93, 12.77], [8.82, 9.29, 5.65], [8.72, 2.54, 12.82], [2.06, 7.4, 8.57], [12.03, 13.09, 5.23], [10.13, 6.85, 9.82], [0.11, 1.38, 12.6], [2.36, 14.94, 5.9], [10.23, 14.67, 8.76], [9.69, 2.75, 2.69], [14.95, 12.61, 12.58], [13.68, 5.38, 9.25], [4.76, 10.02, 3.41], [0.75, 7.74, 4.24], [12.84, 8.15, 12.84], [2.16, 3.99, 14.89], [12.28, 5.61, 1.91], [12.95, 10.21, 2.41], [5.79, 7.84, 11.15], [10.91, 14.1, 1.52], [6.8, 4.31, 9.72], [5.7, 2.13, 7.24], [6.75, 14.8, 3.13], [5.13, 9.9, 7.76], [1.72, 8.93, 13.04], [1.58, 11.79, 8.73], [6.25, 6.02, 4.75], [12.46, 10.68, 9.14], [2.71, 3.95, 3.77], [1.6, 3.27, 7.91], [2.3, 11.25, 4.47], [6.92, 7.87, 15.07], [6.53, 13.23, 10.03], [9.98, 10.84, 13.88], [14.06, 1.78, 1.42], [10.07, 5.62, 5.82]], "Te": [[9.55, 5.17, 1.12], [12.19, 12.4, 14.66], [12.12, 8.09, 7.96], [4.08, 5.04, 10.15], [8.91, 13.35, 11.62], [2.37, 2.0, 1.73], [12.13, 0.21, 12.62], [4.03, 0.02, 14.52], [10.87, 8.31, 14.88], [1.84, 14.06, 11.15], [14.0, 11.07, 4.92], [11.93, 5.59, 11.84], [3.5, 9.54, 10.28], [10.5, 11.51, 3.38], [13.43, 14.25, 2.77], [7.87, 10.01, 1.56], [14.4, 2.57, 9.44], [3.59, 0.97, 8.68], [7.58, 14.44, 7.69], [8.07, 3.72, 5.11], [4.07, 12.51, 7.45], [3.66, 7.94, 5.07], [12.59, 7.75, 3.78], [6.6, 1.88, 11.16], [6.4, 9.77, 13.11], [1.99, 13.78, 3.23], [13.12, 13.69, 10.56], [5.2, 5.01, 2.03], [7.25, 1.68, 1.26], [0.07, 13.75, 7.25], [2.21, 11.44, 14.53], [14.97, 7.71, 14.77], [10.61, 9.86, 11.2], [12.18, 3.96, 4.23], [8.0, 5.67, 11.86], [14.55, 3.74, 14.18], [0.51, 9.47, 7.38], [11.4, 1.66, 0.37], [4.31, 7.43, 1.0], [7.69, 7.25, 7.32], [4.35, 4.62, 6.74], [1.17, 9.76, 2.24], [10.4, 11.97, 7.61], [10.56, 4.39, 8.36], [0.06, 14.95, 14.98], [0.23, 5.68, 6.78], [8.58, 7.54, 3.44], [4.96, 1.37, 4.54], [4.81, 13.18, 1.6], [0.6, 6.56, 10.87], [6.63, 11.12, 5.31], [0.75, 2.1, 5.42], [4.2, 6.1, 12.75], [2.96, 2.14, 12.77], [9.63, 0.06, 4.58], [0.77, 5.52, 2.41], [7.18, 12.4, 0.23], [11.19, 1.19, 6.61], [15.02, 10.15, 11.23], [10.9, 2.11, 10.98], [7.33, 10.57, 9.41], [8.31, 15.03, 13.82]]}}, "density": {"method": "The volume that VASP's r²SCAN+rVV10 gave after the learned potential's quench.", "known_error": "It was about 4% under the measured density in 32 chalcogenide glasses and films.", "g_per_cm3": 5.85}, "thermal_conductivity": {"method": "Calculated by the harmonic theory of Allen and Feldman, in r²SCAN+rVV10 without spin, by our plane-wave PAW DFT code. That relaxed the cell's atoms again at its volume, to 0.003 eV/Å, and found its force constants by perturbation theory, at 300 eV and Γ. They were interpolated to 4×4×4 wavevectors, with the long-ranged forces of the Born charges. A mode's diffusivity sums its couplings to the others by the heat flux, and we gave that sum's delta function a Gaussian's standard deviation of 0.26 meV, which is four spacings of the lower half of the modes. The modes have Bose–Einstein statistics, and the structure is frozen at every temperature. Anharmonicity, the long free paths of sound waves, any electrons' heat and a film's interfaces are left out.", "known_error": "It usually reads low, and it failed its check on changes. For about 35 chalcogenide glasses and films at room temperature, it gave a median of about 0.75 of the measured value, and 0.6 to 1.15 for eight in ten. Most bulk selenides read about 0.7, as did Ge₂Sb₂Te₅, the best-measured film, while one laboratory's films and two Te-rich glasses mostly read high. It followed the changes among bulk Ge–Ga–Se glasses, but among like tellurides it did worse than assuming none. Other temperatures are unchecked, and many such glasses soften or crystallise below 600 K.", "at_300_k_w_per_m_k": 0.166, "along_x_y_and_z_at_300_k_w_per_m_k": [0.156, 0.183, 0.159], "by_temperature_w_per_m_k": {"100 K": 0.155, "150 K": 0.162, "200 K": 0.164, "250 K": 0.166, "300 K": 0.166, "400 K": 0.167, "500 K": 0.167, "600 K": 0.168}}, "dielectric_response": {"method": "Perturbation theory in r²SCAN+rVV10 by our DFT code, on one shifted k-point, with the ions' part from the harmonic modes at Γ. One soft mode can dominate that part in a cell.", "known_error": "These weren't checked against measurements, and defect levels in a quenched cell's gap can inflate them. In 99 chalcogenide cells the electronic constant was a median 6% above that of a method in VASP, and the static one 9%. In this cell, the program warned that the k-points may be too few for this response.", "electronic_dielectric_constant": 20.1, "static_dielectric_constant": 51.1, "mean_born_charges_e": {"Sb": 3.58, "Te": -2.08}}, "notes_on_the_results": {"remarks": ["5 of the 6 melts showed Bragg peaks at first, and ended amorphous only when cooled again, faster.", "1 of the 6 melts ended with crystallites or stacked layers, and is left out."]}, "run_times": ["r²SCAN+rVV10 relaxation, perturbation theory with a field and Allen–Feldman sums in our DFT code (98 atoms): 2,975 s on 16 vCPUs (AMD EPYC)."]}